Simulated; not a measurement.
{"material": "amorphous SiO₂/largely crystalline HfO₂ with an oxide layer of Mo, at 3.6×10¹⁴ cations/cm²", "family": "thinner and thicker dipole layers between amorphous silica and largely crystalline hafnia", "design": {"dopant": "Mo", "codopant": null, "share": 50, "cations": 4}, "added_cations_1e14_per_cm2": {"Mo": 3.63}, "method": "Learned potentials made this structure. NEP89 quenched the two films, and PET-MAD relaxed them, and then, with every mass set to 25 u, melted the middle of the stack at 5000 K, held it at 3200 K for 4.5 ps, cooled it to 1400 K in 9 ps and then to 100 K, and relaxed it. r²SCAN at 500 eV (PAW, Γ point, dipole correction) then relaxed it for up to 12 steps, towards 0.12 eV/Å. Atoms tagged 0 stayed where the potentials put them, and those tagged 2 moved as one body. The undoped stacks' and crystalline oxides' values were calculated beforehand in the DFT code, with the same PAW files. A threshold shift is the vacuum step of a blank, which is the same stack with a layer of HfO₂, less this stack's. The blank's layer has as many cations as this one. What HSE06 adds to the blank is taken from a blank with eight. No cell was tested for whether bonds still join the silica to the hafnia.", "check_against_measurements": "At this dose the method failed its check. With La, Al and Y, mean shifts from the blank were 0.165 V off, where predicting no shift gives 0.166, though the three came out in the measured order. From the stack with no layer, which wasn't the check's zero, they were 0.05 V off. The measured values were interpolated or scaled from other doses, and the other elements and quantities are unchecked at this one. No measured shift was compared for Mo.", "limits": "There is no silicon channel, gate metal or fixed charge, and the layer was put at the interface by hand. The potentials have no explicit long-range electrostatics. PET-MAD's energies favour large dipoles more than r²SCAN's do, so it probably exaggerates differences between layers. The slab's free faces can set its gap. The melt's height is fixed by an assumed volume for each oxide, which the added thickness mostly repeats.", "note": "This is one small glass. Its step scatters from glass to glass by 0.6 to 1.2 V, depending on the layer, so only the mean of many is a prediction. A state's shares are as the DFT code divides it among the atoms, and another division would give other shares.", "zero_of_the_shifts": "The blank only adds HfO₂ to HfO₂, which should shift nothing, yet its vacuum step lies 0.21 ± 0.05 V from that of the stack with no layer, for an unknown cause. So the zero of these shifts is unsure by about that much, and those from the blank were mostly more negative than the measured ones. This layer's mean shift is negative from the blank and positive from the stack with no layer, so the calculation doesn't show which way it moves a threshold.", "r2SCAN": {"vacuum_step_hafnia_less_silica_eV": -1.466, "slab_gap_eV": 3.07, "highest_filled_state_shares": {"Si": 0.02, "O": 0.95, "Hf": 0.0, "Mo": 0.02}, "lowest_empty_state_shares": {"Si": 0.01, "O": 0.4, "Hf": 0.02, "Mo": 0.57}, "threshold_shift_V": 0.065, "largest_force_left_eV_per_angstrom": 0.096, "dopants": {"Mo": {"effective_coordination_number": 3.97, "oxygen_bond_angstrom": 1.794, "share_of_its_oxygens_on_Si": 0.35, "share_of_its_oxygens_on_Hf": 0.35}}, "Si_O_Si_bridges": 45, "oxygens_on_one_Si": 6, "O_O_bonds": 0}, "structure_from_the_learned_potentials": {"cell_angstrom": [10.5, 10.5, 29.0], "elements": "Si O O Si Si Si Si O O Si Si O Si O O O O O O Si O O Si O O O O Si O Si O Si O O O O O O Si O O O Si O Si O Si Si O Si O Si Si O O Si O O O O O O O Si O Si O O O O O O O O O Hf Hf Hf O O O Hf O Hf O Hf O Hf Hf Hf O O O Hf O O Hf Hf O O Hf Hf O O O Hf O O Hf O O Hf O O O O O Hf Hf O O Hf O O Hf O O Hf Hf O O O O O O O O O O O Hf O O O Mo Mo O Mo O O O O O O O Mo O O O O", "tags": "0001100000110101011101100110010111110111010011111000110111100100101010101212122222122221221121121121212111221112112121221122122221112112112111221111111111111111", "positions_angstrom": [[0.76, 0.581, 6.035], [4.452, 4.374, 8.201], [8.65, 3.185, 6.924], [4.05, 2.608, 11.251], [9.077, 5.7, 10.015], [4.683, 7.5, 6.734], [5.706, 1.906, 6.127], [0.191, 9.733, 6.741], [2.17, 0.05, 5.382], [8.631, 1.666, 6.335], [5.177, 6.697, 11.622], [4.296, 6.755, 10.3], [9.533, 9.768, 7.884], [9.838, 5.434, 14.113], [4.379, 6.017, 6.121], [8.801, 5.29, 11.535], [1.183, 1.844, 6.96], [1.29, 0.359, 11.194], [6.127, 5.389, 11.528], [7.694, 1.294, 11.78], [5.341, 3.475, 5.862], [5.366, 9.886, 9.483], [6.575, 3.915, 12.068], [3.704, 10.429, 7.637], [3.813, 7.754, 8.09], [3.86, 9.907, 11.694], [10.369, 6.674, 10.084], [9.352, 4.511, 7.528], [2.787, 3.875, 6.224], [2.602, 6.371, 13.317], [4.206, 8.718, 5.744], [9.044, 4.612, 12.989], [10.271, 9.972, 9.28], [7.499, 4.184, 13.382], [10.109, 3.368, 12.894], [6.443, 0.284, 11.596], [7.197, 1.58, 5.584], [5.864, 8.192, 11.633], [3.153, 4.423, 9.207], [4.147, 6.501, 12.86], [8.646, 0.603, 7.577], [3.522, 4.045, 10.719], [1.56, 3.396, 7.171], [2.054, 3.38, 8.716], [3.078, 7.205, 9.374], [0.899, 4.639, 16.064], [0.774, 7.621, 11.011], [2.576, 0.308, 12.167], [1.982, 8.176, 10.043], [7.62, 7.162, 7.883], [9.89, 1.242, 5.341], [4.726, 0.668, 8.667], [5.381, 9.672, 11.114], [3.046, 1.842, 12.234], [8.622, 8.436, 7.88], [10.335, 10.254, 10.855], [7.745, 6.567, 9.453], [4.275, 1.667, 9.915], [5.24, 3.026, 12.268], [9.582, 4.357, 9.124], [0.354, 4.46, 6.892], [10.327, 8.802, 11.586], [4.675, 0.869, 5.407], [4.265, 4.461, 6.576], [9.073, 0.669, 11.237], [3.661, 10.243, 6.012], [2.348, 5.812, 9.038], [8.454, 5.859, 7.299], [1.54, 6.955, 12.263], [5.608, 1.663, 7.744], [7.443, 2.798, 11.173], [6.298, 7.531, 6.996], [2.378, 8.645, 19.389], [6.567, 1.546, 23.656], [7.602, 8.513, 19.782], [5.129, 1.544, 22.13], [6.203, 1.569, 18.136], [10.384, 5.04, 22.126], [6.241, 10.293, 21.844], [9.012, 5.038, 23.594], [3.715, 6.8, 21.651], [10.379, 1.544, 22.128], [10.195, 6.81, 17.973], [5.126, 8.546, 22.136], [3.713, 10.298, 21.648], [7.714, 10.293, 23.228], [8.973, 3.284, 21.643], [3.425, 6.791, 19.572], [7.717, 6.792, 23.229], [7.717, 3.289, 23.226], [2.283, 6.761, 17.578], [4.764, 6.716, 18.114], [3.756, 8.55, 23.608], [0.843, 4.983, 18.147], [7.541, 5.095, 19.884], [8.967, 6.794, 21.644], [3.685, 10.306, 19.586], [8.742, 10.254, 19.502], [1.315, 8.545, 23.656], [10.096, 5.074, 19.927], [2.464, 6.794, 23.233], [8.663, 3.338, 19.554], [6.25, 3.292, 21.835], [10.065, 1.585, 20.008], [1.508, 2.387, 14.441], [3.494, 3.266, 19.479], [1.0, 3.292, 21.835], [6.572, 5.04, 23.656], [0.731, 1.728, 18.322], [2.101, 10.276, 13.641], [4.903, 8.522, 19.976], [2.466, 3.292, 23.23], [0.872, 1.22, 16.397], [10.332, 10.261, 18.178], [0.993, 6.794, 21.842], [7.593, 1.522, 19.632], [0.991, 10.295, 21.842], [8.745, 6.79, 19.502], [2.462, 10.295, 23.232], [9.008, 8.544, 23.599], [2.608, 7.161, 14.758], [6.182, 8.561, 18.278], [3.757, 1.545, 23.605], [3.722, 3.291, 21.647], [6.154, 5.029, 18.418], [6.242, 6.795, 21.845], [1.32, 5.042, 23.656], [10.378, 8.545, 22.128], [5.133, 5.042, 22.132], [4.93, 8.245, 16.2], [4.867, 3.3, 18.06], [10.142, 8.468, 19.95], [8.963, 10.295, 21.642], [4.822, 5.032, 20.007], [4.855, 1.564, 19.99], [6.568, 8.543, 23.659], [4.9, 10.326, 18.046], [7.275, 6.769, 17.957], [1.315, 1.548, 23.657], [7.326, 3.434, 18.008], [0.81, 8.49, 18.139], [2.351, 1.286, 19.45], [3.761, 5.043, 23.601], [9.007, 1.539, 23.601], [0.732, 3.938, 14.422], [8.246, 1.539, 15.154], [9.373, 2.851, 15.38], [2.072, 0.33, 15.445], [2.053, 3.298, 18.056], [7.788, 1.399, 13.39], [6.749, 1.642, 16.157], [7.388, 10.171, 17.945], [2.144, 4.841, 13.579], [3.58, 0.947, 15.828], [2.296, 5.145, 19.646], [3.742, 6.961, 16.236], [1.887, 9.317, 16.468], [9.04, 0.094, 15.538], [4.535, 5.52, 15.845], [10.031, 3.354, 18.074]]}, "structure_after_r2SCAN": {"cell_angstrom": [10.5, 10.5, 29.0], "elements": "Si O O Si Si Si Si O O Si Si O Si O O O O O O Si O O Si O O O O Si O Si O Si O O O O O O Si O O O Si O Si O Si Si O Si O Si Si O O Si O O O O O O O Si O Si O O O O O O O O O Hf Hf Hf O O O Hf O Hf O Hf O Hf Hf Hf O O O Hf O O Hf Hf O O Hf Hf O O O Hf O O Hf O O Hf O O O O O Hf Hf O O Hf O O Hf O O Hf Hf O O O O O O O O O O O Hf O O O Mo Mo O Mo O O O O O O O Mo O O O O", "tags": "0001100000110101011101100110010111110111010011111000110111100100101010101212122222122221221121121121212111221112112121221122122221112112112111221111111111111111", "positions_angstrom": [[0.76, 0.581, 6.035], [4.452, 4.374, 8.201], [8.65, 3.185, 6.924], [4.076, 2.599, 11.258], [9.12, 5.7, 10.033], [4.683, 7.5, 6.734], [5.706, 1.906, 6.127], [0.191, 9.733, 6.741], [2.17, 0.05, 5.382], [8.631, 1.666, 6.335], [5.226, 6.667, 11.619], [4.38, 6.706, 10.269], [9.533, 9.768, 7.884], [9.893, 5.384, 14.18], [4.379, 6.017, 6.121], [8.889, 5.268, 11.563], [1.183, 1.844, 6.96], [1.37, 0.318, 11.189], [6.192, 5.368, 11.554], [7.769, 1.264, 11.827], [5.341, 3.475, 5.862], [5.366, 9.888, 9.494], [6.642, 3.886, 12.085], [3.704, 10.429, 7.637], [3.813, 7.754, 8.09], [3.933, 9.928, 11.759], [10.422, 6.664, 10.11], [9.352, 4.511, 7.528], [2.787, 3.875, 6.224], [2.657, 6.337, 13.376], [4.206, 8.718, 5.744], [9.118, 4.583, 13.022], [10.262, 9.964, 9.293], [7.566, 4.164, 13.4], [10.192, 3.344, 12.95], [6.539, 0.246, 11.578], [7.197, 1.58, 5.584], [5.889, 8.174, 11.634], [3.162, 4.409, 9.217], [4.18, 6.458, 12.844], [8.646, 0.603, 7.577], [3.537, 4.03, 10.727], [1.56, 3.396, 7.171], [2.054, 3.38, 8.716], [3.131, 7.181, 9.395], [0.945, 4.574, 16.173], [0.835, 7.584, 11.063], [2.626, 0.31, 12.209], [2.065, 8.144, 10.124], [7.62, 7.162, 7.883], [9.89, 1.242, 5.341], [4.726, 0.668, 8.667], [5.426, 9.667, 11.129], [3.075, 1.853, 12.263], [8.622, 8.436, 7.88], [10.4, 10.228, 10.873], [7.787, 6.572, 9.464], [4.275, 1.66, 9.916], [5.296, 3.002, 12.246], [9.582, 4.357, 9.124], [0.354, 4.46, 6.892], [10.394, 8.781, 11.61], [4.675, 0.869, 5.407], [4.265, 4.461, 6.576], [9.171, 0.66, 11.322], [3.661, 10.243, 6.012], [2.372, 5.807, 9.066], [8.454, 5.859, 7.299], [1.562, 6.894, 12.334], [5.608, 1.663, 7.744], [7.528, 2.768, 11.215], [6.298, 7.531, 6.996], [2.459, 8.615, 19.475], [6.625, 1.496, 23.819], [7.665, 8.465, 19.948], [5.187, 1.495, 22.293], [6.304, 1.514, 18.278], [10.442, 4.99, 22.289], [6.299, 10.244, 22.006], [9.07, 4.989, 23.757], [3.773, 6.75, 21.814], [10.437, 1.495, 22.29], [10.273, 6.764, 18.127], [5.184, 8.496, 22.299], [3.771, 10.248, 21.811], [7.772, 10.244, 23.391], [9.031, 3.235, 21.806], [3.5, 6.752, 19.714], [7.775, 6.743, 23.392], [7.775, 3.24, 23.389], [2.362, 6.722, 17.672], [4.83, 6.655, 18.255], [3.813, 8.5, 23.771], [0.903, 4.923, 18.265], [7.611, 5.051, 20.049], [9.025, 6.745, 21.807], [3.769, 10.266, 19.746], [8.826, 10.195, 19.659], [1.373, 8.495, 23.818], [10.166, 5.019, 20.08], [2.522, 6.745, 23.396], [8.738, 3.291, 19.714], [6.308, 3.243, 21.998], [10.142, 1.534, 20.167], [1.544, 2.332, 14.543], [3.573, 3.219, 19.627], [1.058, 3.243, 21.998], [6.63, 4.991, 23.819], [0.809, 1.675, 18.475], [2.137, 10.289, 13.686], [4.971, 8.475, 20.134], [2.524, 3.243, 23.392], [0.956, 1.213, 16.544], [10.41, 10.218, 18.325], [1.051, 6.745, 22.005], [7.674, 1.464, 19.776], [1.049, 10.246, 22.005], [8.823, 6.747, 19.66], [2.52, 10.246, 23.395], [9.065, 8.495, 23.762], [2.713, 7.143, 14.809], [6.255, 8.511, 18.432], [3.815, 1.495, 23.768], [3.78, 3.241, 21.81], [6.226, 4.991, 18.585], [6.3, 6.746, 22.008], [1.378, 4.992, 23.818], [10.436, 8.496, 22.291], [5.191, 4.992, 22.295], [4.968, 8.204, 16.379], [4.937, 3.244, 18.214], [10.214, 8.425, 20.1], [9.021, 10.246, 21.804], [4.89, 4.984, 20.168], [4.938, 1.516, 20.154], [6.625, 8.494, 23.822], [4.984, 10.289, 18.205], [7.353, 6.722, 18.13], [1.372, 1.498, 23.82], [7.395, 3.387, 18.179], [0.887, 8.45, 18.236], [2.435, 1.231, 19.584], [3.819, 4.994, 23.764], [9.065, 1.49, 23.764], [0.78, 3.898, 14.509], [8.325, 1.485, 15.205], [9.422, 2.82, 15.431], [2.08, 0.296, 15.512], [2.12, 3.249, 18.218], [7.797, 1.375, 13.448], [6.888, 1.564, 16.297], [7.487, 10.102, 18.096], [2.202, 4.81, 13.696], [3.618, 0.823, 15.902], [2.366, 5.119, 19.762], [3.782, 6.92, 16.337], [1.868, 9.259, 16.512], [9.188, 0.065, 15.527], [4.573, 5.475, 15.975], [10.098, 3.295, 18.222]]}, "run_times": ["melt and quench of 2 cells with the learned potential PET-MAD, 64 runs (160 atoms): 2,015 to 5,347 s each on 4 vCPUs (AMD EPYC, Intel Xeon).", "r²SCAN relaxation, 128 runs (160 atoms): 120 to 696 s each on 16 vCPUs (AMD EPYC, Intel Xeon).", "HSE06 single point, 4 runs (160 atoms): 704 to 788 s each on 16 vCPUs (AMD EPYC, Intel Xeon)."]}